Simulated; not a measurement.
{"formula": "MgMoO4", "space_group": "P2/c", "property": "relaxed structure and ground state", "method": {"name": "HSEsol", "program": "dft", "in_general": "The crystal is relaxed with density functional theory in a plane-wave PAW code, using HSEsol, a hybrid of PBEsol with a quarter of exact exchange at short range, with spin. DFT starts from a learned potential's guess (PET-MAD or PET-OMat) where that lies near the starting structure, and from the starting structure too where the guess goes far. A few collinear magnetic orders are tried wherever a moment survives, and the relaxation keeps the starting symmetry unless such an order lowers it. All this is at 0 K, for perfectly ordered crystals, without zero-point energy, spin–orbit coupling, a Hubbard U or long-range dispersion forces. Here r²SCAN relaxes each crystal first and searches its magnetic orders. HSEsol then relaxes it again on a coarser k-mesh, and its energy is corrected to the usual mesh by the change that r²SCAN shows between the two. In HSE06, where we tested it, that leaves an error of about 2 meV per atom in an insulator, and up to 20 in a metal. Where both functionals give a crystal no moments and a gap of over 0.15 eV, and r²SCAN shows that the coarser mesh displaces its structure, that is corrected in the same way.", "caveats": ["HSEsol keeps HSE06's screening length, which HSE06's authors chose partly by its agreement with 13 solids' measured band gaps, and this crystal may have been among them.", "This is the dense wolframite form. The usual form is in C2/m, and is calculated apart."]}, "structure": {"cell": {"a": 4.661, "b": 5.64, "c": 4.839, "beta": 90.13}, "sites": [["Mg", "2e", 0, 0.1784, 0.25], ["Mo", "2f", 0.5, 0.6884, 0.25], ["O", "4g", 0.2446, 0.1224, 0.5992], ["O", "4g", 0.285, 0.3943, 0.0589]], "relaxed_in": "HSEsol", "starting_structure": "a calculated one from the Materials Cloud three-dimensional crystals database, as copied in the data set Massive Atomic Diversity", "before_relaxation": {"space_group": "P2/c", "cell": {"a": 4.697, "b": 5.69, "c": 4.884, "beta": 90.06}, "sites": [["Mg", "2e", 0, 0.1768, 0.25], ["Mo", "2f", 0.5, 0.6878, 0.25], ["O", "4g", 0.2428, 0.1214, 0.599], ["O", "4g", 0.2844, 0.3942, 0.0609]]}}, "values": {"volume_Å3_per_atom": 10.6, "density_g_per_cm3": 4.81, "formation_energy_eV_per_atom": -2.35, "band_gap_eV": 4.09, "least_direct_gap_eV": 4.13, "magnetic_order": "none"}, "notes_on_the_results": {"notes": ["Relaxed MgMoO₄: space group P2/c, 12 atoms in the primitive cell, 10.60 Å³ per atom, 4.81 g/cm³", "Neighbours: Mg has 6 O (2 at 2.03, 2 at 2.06 and 2 at 2.17 Å) [MgO₆ octahedron, angles 77 to 106°]. Mo has 6 O (2 at 1.76, 2 at 1.86 and 2 at 2.15 Å) [MoO₆ octahedron, uneven bonds, angles 73 to 105°]. O1 has 1 Mo at 1.76 Å and 2 Mg at 2.06 and 2.17 Å. O2 has 2 Mo at 1.86 and 2.15 Å and 1 Mg at 2.03 Å. The shortest Mg–Mg distance is 3.15 Å, Mo–Mo 3.22 Å and Mg–Mo 3.44 Å.", "Formation energy: −2.350 eV per atom, from hcp Mg (space group P6_3/mmc), bcc Mo (space group Im-3m) and O₂ molecules.", "Magnetism: no moments.", "r²SCAN had relaxed the crystal to 10.88 Å³ per atom.", "Band gap (HSEsol): 4.09 eV, indirect, from a point near k = (0.24, 0, −0.25) to the zone-boundary point k = (0, 0.5, 0). The least direct gap is 4.13 eV, at the zone-boundary point k = (0, 0.5, 0). On this structure r²SCAN's gap is 3.08 eV, from the zone-boundary point k = (0.5, 0, 0) to the zone-boundary point k = (0, 0.5, 0), and its least direct gap is 3.15 eV. Here k is in the reciprocal axes of the conventional cell."]}, "run_times": {"this_calculation": ["r²SCAN single point, 4 runs (12 atoms): from 6 s (48 k-points) to 16 s (300 k-points) on 4 vCPUs, summing to 51 s.", "r²SCAN relaxation (12 atoms, 72 k-points, 5 steps): 14 s on 4 vCPUs (AMD EPYC).", "HSEsol relaxation (12 atoms, 48 k-points, 5 steps): 71 s on 16 vCPUs (AMD EPYC).", "r²SCAN single point with band energies (12 atoms, 72 k-points, bands at 163 k-points): 4 s on 16 vCPUs (AMD EPYC).", "r²SCAN single point with band energies (12 atoms, 72 k-points, bands at 20 k-points): 9 s on 4 vCPUs (Intel Xeon).", "HSEsol single point with band energies (12 atoms, 48 k-points, bands at 4 k-points): 22 s on 16 vCPUs (AMD EPYC).", "Together these used 31 vCPU-minutes."]}}